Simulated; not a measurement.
{"what": "The passage of one Cs atom through monolayer 1T-TiS₂ with no defect.", "series": ["Metals through monolayer 1T-TiS₂ with no defect (the metal changes)", "Cs through openings in monolayer 1T-TiS₂ (the opening changes)", "Cs through sheets with no defect (the sheet changes)"], "method": "Plane-wave PAW DFT in our DFT code, with a smooth cutoff about 360 eV, Gaussian smearing of 0.05 eV, a dipole correction and a search for lower electronic states at each minimum and top. Structures, and every value that names no other method, are from r²SCAN+rVV10 on a shifted 2×2 k-mesh, at its own lattice constant. The values of HSE06+rVV10, rev-vdW-DF2, RPBE are single points at those structures, and not their own minima or saddles. HSE06's rVV10 has our DFT code's own fitted damping. RPBE has no dispersion. Each value under energies includes the change that r²SCAN+rVV10 gave on a shifted 4×4 k-mesh. The periodic cell is neutral, with one guest, and the sheet free-standing, with no substrate, metal film or field. Energies are static, with no zero-point or thermal terms, and with collinear spin and no spin–orbit coupling.", "search": "The learned potential PET-MAD-S 1.6 proposed the structures: it dropped the atom on up to ten spots of each face (or of one, where they're alike) and put it at 16 random places in the sheet, all within 2.3 Å of the cell's middle, and relaxed 1 way through, of which 1 had its minima relaxed in DFT. The minima and tops given here were then relaxed in r²SCAN+rVV10, with every atom free and the cell fixed, the tops by a climbing elastic band. The atom was also dropped on any of the usual sites that those lacked in r²SCAN+rVV10 itself. The path is the lowest over all those hops, which may be joined through copies by symmetry. Hops that looked far lower than the highest weren't climbed. No path was tried on which the atom stays behind in place of one of the sheet's, so a lower route may exist.", "lab_check": "The barriers are unchecked, as we found no measured one for a metal's passage through a known opening. Against related measurements, mostly on supported sheets or bulk crystals, r²SCAN+rVV10 missed two of our marks. Taking a top under the free atom's energy plus 0.3 eV as passable, it gave 4 of 5 reported outcomes (3 of them inferred with DFT's help), but not the only one that was blocked, Au at bilayer silica. For K on graphene it gave a binding 46% (0.46 eV) stronger, and a height just over 7% lower, than those on graphite, against marks of 25% and 7%. It met our marks on 6 bond lengths in graphene's holes (1.2% off on average; 4 are EXAFS fits of N-doped carbon powders) and on adatoms' sites and magnetism (5 of 6 right, but not Co's site).", "known_errors": "The search can miss a lower path or minimum. A second one, with other random starts and twice the effort, moved 5 of 58 random cases' barriers by over 0.1 eV: one down by 0.4 eV (53%), and four up by 8 to 14%. Another learned potential led DFT to a barrier over 0.1 eV lower in 2 of 27 (by 4 to 5%), and to such a deeper minimum in 1 of 28 (by 7% of its binding). Cells about twice as large moved 10 barriers by 0.05 eV on average (1.5% of their mean, but 45% of the smallest), and their binding energies by up to 7%, though the cases that depend most on the k-mesh weren't among them. In 4 cases VASP, on the same structures, differed by up to 0.02 eV in the barrier (at most 8%) and up to 0.13 eV in the binding energy (29% of that one).", "definitions": "A minimum counts if the guest has pulled none of the sheet's atoms from its place, or else only where no other was found. A landing is the lowest such one that an atom dropped from that side relaxed into, which can lie within the sheet, or at which the proposed paths stopped at over 1.9 Å from the middle on that side, if the way from there has the same top. A barrier is the path's top over that landing, so it leaves out the energy to get away again afterwards. The binding energy is the free atom's and the empty sheet's, less that of the deepest minimum that counts, which needn't lie on the path. A height is over the sheet's middle plane, as that lies about the atom. The solid metal is bcc Cs.", "empty_sheet": {"cell": "Ti16S32", "unstrained_lattice_constant_A": 3.411, "faces_are_alike": true, "widest_straight_channel_radius_to_the_nuclei_A": 1.14, "cell_moment_muB": {"r²SCAN+rVV10": 0.0, "HSE06+rVV10": 0.0, "rev-vdW-DF2": 0.0, "RPBE": 0.0}, "work_function_of_the_upper_face_eV": 5.98}, "free_atom_moment_muB": {"r²SCAN+rVV10": 1.0, "HSE06+rVV10": 1.0, "rev-vdW-DF2": 1.0, "RPBE": 1.0}, "energies": {"barrier_from_above_eV": {"r²SCAN+rVV10": 8.1, "HSE06+rVV10": 7.91, "rev-vdW-DF2": 7.52, "RPBE": 7.32}, "binding_energy_eV": {"r²SCAN+rVV10": 3.65, "HSE06+rVV10": 3.4, "rev-vdW-DF2": 3.4, "RPBE": 3.01}, "top_over_the_free_atom_eV": {"r²SCAN+rVV10": 4.45, "HSE06+rVV10": 4.51, "rev-vdW-DF2": 4.12, "RPBE": 4.31}, "deepest_minimum_over_the_solid_metal_eV": {"r²SCAN+rVV10": -2.87}, "top_over_the_solid_metal_eV": {"r²SCAN+rVV10": 5.23}}, "agreement": {"barrier_from_above": "The 4 functionals span 0.78 eV (10% of r²SCAN+rVV10's value), and agree on the sign.", "binding_energy": "The 4 functionals span 0.64 eV (18% of r²SCAN+rVV10's value), and agree on the sign.", "top_over_the_free_atom": "The 4 functionals span 0.39 eV (9% of r²SCAN+rVV10's value), and agree on the sign."}, "rates": {"about": "log₁₀ of the passages a second of an atom at the upper landing, by Arrhenius's law with an assumed, and not calculated, attempt frequency of 10¹³ per second. It leaves out getting away on the far side, and the atom's leaving by easier ways.", "at_100_C": {"r²SCAN+rVV10": -96.4, "HSE06+rVV10": -93.8, "rev-vdW-DF2": -88.6, "RPBE": -85.9, "spread_in_decades": 10.5}, "at_400_C": {"r²SCAN+rVV10": -47.6, "HSE06+rVV10": -46.2, "rev-vdW-DF2": -43.3, "RPBE": -41.8, "spread_in_decades": 5.8}}, "landing_from_above": {"height_A": 4.12, "nearest_neighbours_A": {"S": [3.36, 3.36, 3.36]}, "guest_hirshfeld_moment_muB": 0.0, "guest_bader_charge_e": 0.9, "largest_move_of_a_sheet_atom_A": 0.06, "cell_moment_muB": {"r²SCAN+rVV10": 0.0, "HSE06+rVV10": 0.0, "rev-vdW-DF2": 0.0, "RPBE": 0.0}, "work_function_of_the_upper_face_eV": 4.04}, "top_of_the_path": {"height_A": -0.2, "nearest_neighbours_A": {"Ti": [2.78, 3.04, 3.22, 3.73, 3.96], "S": [2.83, 2.92, 3.11, 3.22, 3.28, 3.3, 3.6]}, "guest_hirshfeld_moment_muB": 0.01, "guest_bader_charge_e": 0.71, "sheet_bonds_opened": ["S–Ti from 2.45 to 5.75 Å", "S–Ti from 2.45 to 4.74 Å", "S–Ti from 2.39 to 4.23 Å", "S–Ti from 2.39 to 5.50 Å"], "largest_move_of_a_sheet_atom_A": 1.78, "cell_moment_muB": {"r²SCAN+rVV10": 1.0, "HSE06+rVV10": 1.0, "rev-vdW-DF2": 0.81, "RPBE": 0.96}, "work_function_of_the_upper_face_eV": 5.64, "energy_of_bending_the_sheet_alone_eV": 5.62}, "path": {"about": "From above to below, in r²SCAN+rVV10, without the finer mesh. Energies count from the landing from above, and the images' include the smearing's entropy.", "steps": [{"minimum_eV": 0.0, "height_A": 4.12, "nearest_neighbours_A": {"S": [3.36, 3.36, 3.36]}}, {"hop": "climbed", "top_eV": 8.12, "images_height_A": [4.12, 4.31, 4.48, 3.28, -0.2, -3.36, -4.45, -4.21, -4.12], "images_eV": [0.0, 1.08, 3.11, 6.41, 8.15, 5.61, 2.84, 0.35, 0.0], "images_cell_moment_muB": [0, 0, 0, 0, 0, 0, 0, 0, 0]}, {"minimum_eV": 0.0, "height_A": -4.12, "nearest_neighbours_A": {"S": [3.36, 3.36, 3.36]}}]}, "structures": {"about": "Cartesian positions in Å, from r²SCAN+rVV10, of the guest and of 24 of the sheet's atoms about its way.", "cell": [[13.645, 0.0, 0.0], [-6.822, 11.817, 0.0], [0.0, 0.0, 17.0]], "empty": ["Ti -0.84 1.50 0.00", "S 0.86 0.50 1.41", "S -0.86 -0.50 -1.41", "Ti -2.57 4.41 0.00", "S -0.86 3.44 1.41", "S -2.55 2.47 -1.41", "Ti 0.84 -1.50 0.00", "S 2.55 -2.47 1.41", "S 0.86 -3.44 -1.41", "Ti 2.54 1.45 0.00", "S 4.26 0.49 1.41", "S 2.56 -0.49 -1.41", "Ti 0.87 4.46 0.00", "S 2.56 3.45 1.41", "S 0.85 2.45 -1.41", "S -4.27 -2.47 1.41", "Ti -4.28 1.45 0.00", "S -2.56 0.49 1.41", "S -4.26 -0.49 -1.41", "S -4.26 3.45 1.41", "Ti -0.87 -4.46 0.00", "Ti -2.54 -1.45 0.00", "S -0.85 -2.45 1.41", "S -2.56 -3.45 -1.41"], "landing_from_above": ["Cs -0.86 -0.49 4.10", "Ti -0.85 1.50 -0.04", "S 0.86 0.50 1.39", "S -0.85 -0.50 -1.42", "Ti -2.56 4.44 0.00", "S -0.86 3.44 1.41", "S -2.56 2.47 -1.41", "Ti 0.87 -1.49 -0.04", "S 2.54 -2.45 1.41", "S 0.86 -3.46 -1.41", "Ti 2.58 1.49 -0.02", "S 4.26 0.50 1.42", "S 2.58 -0.49 -1.41", "Ti 0.85 4.45 0.01", "S 2.55 3.44 1.42", "S 0.86 2.47 -1.41", "S -4.26 -2.45 1.41", "Ti -4.29 1.49 -0.02", "S -2.57 0.50 1.39", "S -4.27 -0.49 -1.41", "S -4.27 3.44 1.42", "Ti -0.86 -4.46 -0.02", "Ti -2.58 -1.48 -0.04", "S -0.86 -2.47 1.39", "S -2.56 -3.46 -1.41"], "top_of_the_path": ["Cs -1.23 0.02 0.03", "Ti -0.87 2.29 1.59", "S 0.94 0.95 2.34", "S -0.79 -1.39 -2.83", "Ti -2.58 4.86 0.55", "S -0.76 4.36 2.34", "S -2.52 2.63 -0.26", "Ti 0.80 -2.09 -1.30", "S 2.16 -2.41 0.85", "S 1.11 -4.14 -2.16", "Ti 2.37 1.56 0.65", "S 4.29 0.32 1.53", "S 2.35 -0.23 -1.33", "Ti 0.89 4.69 0.43", "S 2.71 3.66 1.76", "S 0.55 2.52 -0.52", "S -3.84 -2.39 0.59", "Ti -4.20 1.94 1.19", "S -2.63 1.26 2.73", "S -4.26 -0.70 -2.12", "S -4.50 4.02 2.04", "Ti -0.86 -4.95 -0.68", "Ti -2.54 -2.22 -1.54", "S -0.87 -2.78 0.18", "S -2.73 -4.28 -2.32"]}, "run_times": ["relaxation with r²SCAN+rVV10 in our DFT code (3 atoms): 6 s on 8 vCPUs (AMD EPYC).", "starting structures, relaxed by the learned potential PET-MAD-S 1.6 (48 atoms): 31 s on 4 vCPUs (AMD EPYC).", "r²SCAN+rVV10 relaxations in our DFT code, with searches for lower electronic states, 8 runs (48 to 49 atoms): 81 to 378 s each on 16 vCPUs (AMD EPYC, AMD EPYC 9755, Intel Xeon).", "a search for resting places and paths, by the learned potential PET-MAD-S 1.6 (49 atoms): 491 s on 8 vCPUs (AMD EPYC).", "r²SCAN+rVV10 climbing elastic band in our DFT code, with a search for lower electronic states at its top (49 atoms): 473 s on 16 vCPUs (AMD EPYC 9755).", "single points in our DFT code, with searches for lower electronic states, by r²SCAN+rVV10, rev-vdW-DF2, RPBE, 4 runs (1 to 49 atoms): 37 to 658 s each on 16 vCPUs (AMD EPYC, AMD EPYC 9755, Intel Xeon).", "HSE06+rVV10 single point in our DFT code, started from r²SCAN+rVV10's, with searches for lower electronic states, 3 runs (1 to 49 atoms): 17 to 72 s each on one H100.", "single points in our DFT code, with searches for lower electronic states, by r²SCAN+rVV10 (48 atoms): 105 s on 16 vCPUs (AMD EPYC).", "HSE06+rVV10 single point in our DFT code, started from r²SCAN+rVV10's, with searches for lower electronic states (48 atoms): 27 s on one H200.", "r²SCAN+rVV10 relaxation of the solid metal in our DFT code (1 atoms): 20 s on 8 vCPUs (AMD EPYC)."]}